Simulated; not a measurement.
{"material": "amorphous Si₃₂Ge₉Se₅₉", "family": "infrared chalcogenide glasses", "design": {"base": "Se", "second": "Si", "second_percent": 32, "third": "Ge", "third_percent": 9, "fourth": null, "fourth_percent": 0}, "nominal_atomic_percent": {"Ge": 9.0, "Se": 59.0, "Si": 32.0}, "method": "A learned potential (a NEP) cooled 6 melts of about 100 atoms (starting temperature 1200 K) at 0.7 K/ps, under 0.3 GPa, and another, PET-MAD, annealed them. r²SCAN+rVV10 then relaxed each glass's atoms and volume at 0 K. The melts were cooled under a load, which was chosen to bring six trial glasses near their measured densities. So fast a quench leaves more disorder than a real glass has, and the composition may really crystallise or unmix. VASP then calculated the cells in r²SCAN+rVV10 at one k-point, without spin. A cell counts as relaxed if no force is over 0.15 eV/Å. A learned potential proposes how the ions follow a strain or a field, and directions in which it slides are pinned. That can leave one cell's modulus a fifth too high. The moduli are Voigt's averages, an upper bound. Neighbours are counted within 0.4 Å of the sum of their covalent radii but not across four-membered rings, and their means are over the atoms. The mean bond length averages each kind of bond's median. The formation energy is from the elements' crystals and molecules, whose runs had their own cutoff and k-meshes, with no correction. The electrons' responses are plain r²SCAN's. The spectrum is of independent electrons on a finer mesh, with the empty bands raised by HSE06's shift. Tauc's line is fitted where α is 100,000 to 400,000 per cm. The index is at 1550 nm, from that spectrum alone. The index leaves out the defects' absorption, below the Tauc gap or under 0.25 eV in r²SCAN. A nearly gapless cell's index can be a fifth from the others'.", "check_against_measurements": {"summary": "Against measurements on chalcogenide films and glasses, this method's mean error, and its root-mean-square error in a change, were: density 3% low and 4% (32 cases, and 1 with no value); Young's modulus 14% low and 20% (32 cases); index 7% high and 11% (18 cases); dielectric constant κ 4% high and 24% (8 cases, and 2 with no value); Tauc gap 22% low and 29% (27 cases). Over amorphous materials of all sorts, they were 1% high and 2% for 50 bond lengths, and 1% high and 13% for 53 coordination numbers. Between like materials the Tauc gap did no better than predicting no change. There were too few cases to judge dielectric constant κ. No formation energy or thermal conductivity was compared.", "properties": {"density": {"bar": "met", "least_change_taken_as_resolved": "10%"}, "Young's modulus": {"bar": "missed, with an error in a change of 20%, against a bar of 13% and 44% for predicting no change", "least_change_taken_as_resolved": "22%"}, "refractive index": {"bar": "missed, with an error in a change of 11%, against a bar of 3.5% and 22% for predicting no change", "least_change_taken_as_resolved": "13%"}, "mean bond length": {"bar": "missed, with an error in a change of 2.7% among films, against a bar of 2% and 22% for predicting no change", "least_change_taken_as_resolved": "4%"}, "mean coordination number": {"bar": "missed, with an error in a change of 13% (15% among films), against a bar of 10% and 69% for predicting no change", "least_change_taken_as_resolved": "17%"}}, "failed": {"Tauc gap, between like materials": "an error in a change of 29%, against a bar of 9% and 24% for predicting no change"}}, "remarks": ["Tauc's line is fitted to the cells' mean r²SCAN spectrum of independent electrons, raised by that much, where α is 100,000 to 400,000 cm⁻¹."], "density_g_per_cm3": {"mean": 3.496, "standard_error": 0.023, "cells": 6}, "youngs_modulus_gpa": {"mean": 18.505, "standard_error": 1.748, "cells": 6}, "refractive_index": {"mean": 2.364, "standard_error": 0.011, "cells": 4}, "static_dielectric_constant": {"mean": 8.439, "standard_error": 0.123, "cells": 2}, "tauc_gap_ev": {"mean": 2.053, "standard_error": 0.063, "cells": 4}, "mean_coordination": {"mean": 2.8, "standard_error": 0.009, "cells": 6}, "mean_bond_length_angstrom": {"mean": 2.34, "standard_error": 0.001, "cells": 6}, "formation_energy_ev_per_atom": {"mean": -0.301, "standard_error": 0.004, "cells": 6}, "reuss_lower_bound_on_youngs_modulus_gpa": 15.968, "neighbours": {"Ge": {"Ge": {"number": 0.556, "median_distance_angstrom": 2.547}, "Se": {"number": 2.167, "median_distance_angstrom": 2.548}, "Si": {"number": 0.389, "median_distance_angstrom": 2.42}}, "Se": {"Ge": {"number": 0.331, "median_distance_angstrom": 2.548}, "Si": {"number": 1.774, "median_distance_angstrom": 2.292}}, "Si": {"Ge": {"number": 0.109, "median_distance_angstrom": 2.42}, "Se": {"number": 3.271, "median_distance_angstrom": 2.292}, "Si": {"number": 0.615, "median_distance_angstrom": 2.355}}}, "spectrum": {"note": "Near and below the gap it includes the defect states that so fast a quench leaves.", "photon_energy_ev": [1.1, 1.6, 2.1, 2.6, 3.1, 3.6, 4.1, 4.6, 5.1], "epsilon_2": [0.522, 0.474, 0.782, 1.239, 2.358, 3.742, 5.149, 6.242, 7.16]}, "notes_on_the_results": {"remarks": ["Cell 2 gave no response to a field. Its gap in r²SCAN is under 0.25 eV, which is too narrow for a finite field.", "Cell 3 gave no response to a field. Its gap in r²SCAN is under 0.25 eV, which is too narrow for a finite field.", "HSE06's highest filled and lowest empty levels at Γ, which may be a defect's, lie 1.82, 0.14, 0.10, 1.10 eV apart in the cells. It puts the six levels on each side of the gap 0.44 eV further apart, on average, than r²SCAN does.", "The cells' own indices are 2.389, 2.375, 2.338, 2.353, and those cells' mean density is 3.481 g/cm³."]}, "run_times": ["melt and quench on a learned NEP in LAMMPS, and an anneal on PET-MAD-S 1.6, 6 runs (100 atoms): 716 to 766 s each on 4 vCPUs (Intel Xeon).", "r²SCAN+rVV10 relaxation in VASP, 6 runs (100 atoms): 360 to 4,807 s each on 16 vCPUs (AMD EPYC, Intel Xeon).", "r²SCAN response to a field in VASP, 2 runs (100 atoms): 914 to 2,368 s each on 16 vCPUs (AMD EPYC, Intel Xeon).", "r²SCAN+rVV10 force constants in VASP, 2 runs (100 atoms): 498 to 630 s each on 16 vCPUs (AMD EPYC, Intel Xeon).", "r²SCAN+rVV10 elastic constants in VASP, 6 runs (100 atoms): 845 to 1,543 s each on 16 vCPUs (AMD EPYC, Intel Xeon).", "HSE06 levels in VASP, 4 runs (100 atoms): 183 to 1,341 s each on 16 vCPUs (AMD EPYC).", "r²SCAN optical spectrum in VASP, 4 runs (100 atoms): 355 to 1,035 s each on 16 vCPUs (AMD EPYC, Intel Xeon).", "r²SCAN response to a field in VASP, with no result, 2 runs: 96 to 141 s each on 16 vCPUs (AMD EPYC)."]}